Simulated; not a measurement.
{"formula": "Nb2AuAl", "space_group": "I4/mmm", "property": "electric field gradients and quadrupole couplings", "method": {"name": "r²SCAN", "program": "dft", "known_error": "These runs use's own PAW data, which differ from the ground state's."}, "notes": ["The gradients are for atoms at rest. Vzz is the tensor's principal value of largest size. A coupling is the size of eQVzz/h, for the isotope's tabulated quadrupole moment Q (Stone, IAEA, INDC(NDS)-0833, 2021).", "Spin–orbit coupling is left out, which can move the gradients at and beside Au. In our tests it moved some heavy elements' by next to nothing, and Bi's in Bi₂Se₃ by over half."], "caution": "Some of these results are doubtful; see the notes after them.", "values": {"sites": {"Nb": {"Vzz_1e21_V_per_m2": 1.18, "asymmetry": 0.0, "isotope": "93Nb", "quadrupole_coupling_size_MHz": 9.09, "highest_NQR_line_MHz": 1.52}, "Au": {"Vzz_1e21_V_per_m2": -23.2, "asymmetry": 0.0, "Vzz_axis": "along c", "isotope": "197Au", "quadrupole_coupling_size_MHz": 306, "highest_NQR_line_MHz": 153}, "Al": {"Vzz_1e21_V_per_m2": -2.7, "asymmetry": 0.0, "isotope": "27Al", "quadrupole_coupling_size_MHz": 9.59, "highest_NQR_line_MHz": 2.88}}}, "structure": {"cell": {"a": 3.896, "c": 8.861}, "sites": [["Nb", "4d", 0, 0.5, 0.25], ["Au", "2a", 0, 0, 0], ["Al", "2b", 0, 0, 0.5]], "relaxed_in": "r²SCAN", "starting_structure": "a guess, made by putting other elements into another crystal's structure, and relaxing or resizing it with learned potentials"}, "ground_state": {"method": "r²SCAN", "program": "dft", "energy_above_hull_meV_per_atom": 0, "magnetic_order": "none"}, "notes_on_the_results": {"notes": ["By Löwdin's projections in the DFT code, Au's d orbitals hold 9.44 electrons, and dxy + dx²−y² − (dxz + dyz)/2 − dz² is +0.02, with z along the axis of Vzz. These counts move charge from anions to cations, so they compare only between sites with like neighbours, and to about 0.03 electron. A positive imbalance makes Vzz more positive, but uneven p orbitals, which aren't counted, often outweigh it.", "The gradient at Au is less sure than the known error says. Those of linear gold(I) were 11 to 38% too small, and those of square-planar gold(III) up to 1.9 mm/s off, most of all where the measured one is near zero.", "At Nb and Al, a coarser mesh of k-points may change the gradient by up to a quarter, or by 0.04 × 10²¹ V/m² where it is small.", "The remaining notes are on the crystal's structure and ground state.", "The crystal's relaxation began in space group Immm with 4 atoms in the primitive cell, and ended within 0.03 Å of the higher symmetry of space group I4/mmm."]}, "run_times": {"this_property": ["r²SCAN single point with electric field gradients (4 atoms, 16,000 k-points): 2.5 min on 4 vCPUs (Intel Xeon).", "r²SCAN single point with electric field gradients on a coarser k-mesh as a check (4 atoms, 6,615 k-points): 60 s on 4 vCPUs (Intel Xeon).", "r²SCAN single point (4 atoms, 3,200 k-points): 27 s on 4 vCPUs (AMD EPYC).", "Together these used 16 vCPU-minutes."]}}